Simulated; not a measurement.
{"material": "amorphous Ta₇₃Ti₁₇Si₁₀ oxide", "nominal_atomic_percent": {"O": 70.28, "Si": 2.97, "Ta": 21.69, "Ti": 5.05}, "how_its_cells_were_made": "The learned potential PET-MAD-S 1.6 cooled 6 melts of about 101 atoms (starting temperature 4000 to 4500 K) at 88 to 99 K/ps, with its pressure corrected to DFT's, to 45% of their starting temperature, and then to 300 K in a few ps. VASP, in r²SCAN+rVV10 without spin, then relaxed each glass's atoms and volume at 0 K. Springs kept the hot anions from pairing. So fast a quench leaves more disorder than a real glass has, and the composition may really crystallise or unmix.", "cell": "Number 4 of 6. One cell's values scatter about the glass's.", "atoms_in_the_cell": {"O": 71, "Si": 3, "Ta": 22, "Ti": 5}, "structure": {"method": "A learned potential's quench, last relaxed in r²SCAN+rVV10 by our DFT code.", "cubic_cell_side_angstrom": 11.175, "positions_angstrom": {"O": [[6.21, 10.94, 6.43], [1.0, 8.67, 2.15], [9.73, 5.58, 4.09], [10.94, 4.35, 10.33], [2.19, 9.52, 9.75], [7.4, 0.31, 8.73], [4.52, 9.19, 0.49], [4.85, 3.4, 5.72], [5.39, 4.49, 9.52], [7.05, 4.38, 7.21], [4.36, 5.59, 7.5], [0.07, 0.31, 1.77], [10.31, 9.27, 9.91], [5.99, 0.27, 1.32], [4.6, 9.59, 8.34], [1.36, 2.46, 10.98], [0.18, 7.1, 11.15], [1.67, 10.98, 7.18], [0.08, 3.59, 3.75], [9.13, 2.95, 8.31], [6.73, 0.78, 4.13], [3.28, 6.84, 2.54], [7.87, 9.88, 10.83], [2.71, 7.22, 0.29], [3.36, 0.84, 8.93], [4.93, 7.21, 10.16], [0.79, 8.64, 7.5], [1.23, 6.2, 3.6], [10.09, 8.29, 3.76], [4.48, 10.3, 3.01], [11.07, 5.47, 1.64], [7.59, 6.98, 4.35], [9.74, 9.4, 1.35], [8.75, 9.09, 5.92], [3.38, 4.29, 3.87], [8.6, 0.88, 6.34], [0.88, 5.41, 8.23], [4.1, 0.83, 6.56], [5.06, 5.33, 0.83], [0.86, 0.31, 10.22], [0.87, 2.38, 8.24], [11.07, 6.8, 5.94], [8.99, 5.51, 9.36], [9.22, 10.8, 3.83], [10.48, 11.16, 7.97], [8.74, 7.43, 11.08], [3.49, 9.94, 5.33], [8.68, 5.02, 1.18], [1.96, 5.27, 5.89], [6.9, 2.46, 10.69], [6.38, 9.54, 4.54], [2.42, 7.68, 5.66], [9.38, 1.02, 10.26], [4.77, 6.81, 4.73], [8.3, 1.02, 1.34], [2.86, 7.32, 8.58], [5.91, 3.01, 1.94], [3.25, 3.27, 8.01], [5.91, 7.7, 2.19], [10.32, 2.87, 1.31], [8.69, 6.48, 6.81], [0.79, 10.13, 4.48], [5.47, 0.12, 10.11], [3.26, 0.19, 0.89], [4.19, 1.57, 4.0], [10.27, 4.28, 6.43], [8.37, 3.05, 3.26], [2.3, 2.48, 5.54], [2.72, 4.87, 10.13], [3.98, 2.54, 11.02], [5.69, 2.15, 8.19]], "Si": [[4.58, 10.56, 1.42], [3.66, 2.93, 4.72], [9.18, 8.97, 11.09]], "Ta": [[9.27, 7.34, 5.19], [9.77, 4.2, 2.56], [8.82, 4.8, 7.67], [3.04, 6.13, 4.36], [5.32, 0.28, 8.14], [2.41, 1.7, 7.29], [4.86, 11.1, 4.81], [9.03, 1.13, 8.19], [10.85, 1.39, 0.33], [5.47, 3.53, 0.08], [7.16, 1.79, 2.57], [7.22, 0.48, 10.83], [9.87, 5.88, 11.1], [4.55, 7.12, 0.99], [5.25, 3.86, 7.51], [0.52, 10.05, 8.93], [0.18, 4.92, 5.04], [1.29, 6.96, 1.6], [1.53, 6.87, 7.2], [10.73, 9.88, 2.91], [1.27, 3.91, 9.4], [7.97, 10.66, 5.23]], "Ti": [[3.79, 8.77, 9.66], [4.01, 5.85, 9.26], [6.09, 7.81, 3.97], [1.8, 9.62, 5.84], [2.75, 1.14, 10.65]]}}, "density": {"method": "The volume that VASP's r²SCAN+rVV10 gave after the learned potential's quench.", "known_error": "It was 4% from the measured density (root mean square) in 45 oxide glasses and dense films.", "g_per_cm3": 6.47}, "thermal_conductivity": {"method": "Calculated by the harmonic theory of Allen and Feldman, in r²SCAN+rVV10 without spin, by our plane-wave PAW DFT code. That relaxed the cell's atoms again at its volume, to 0.003 eV/Å, and found its force constants by perturbation theory, at 500 eV and Γ. They were interpolated to 4×4×4 wavevectors, with the long-ranged forces of the Born charges. A mode's diffusivity sums its couplings to the others by the heat flux, and we gave that sum's delta function a Gaussian's standard deviation of 1.2 meV, which is four spacings of the lower half of the modes. The modes have Bose–Einstein statistics, and the structure is frozen at every temperature. Anharmonicity, the long free paths of sound waves, any electrons' heat and a film's interfaces are left out.", "known_error": "It usually reads low, and it failed its check on films. For about 55 bulk oxide glasses at room temperature, it gave a median 0.8 of the measured value, and 0.65 to 1.1 for eight in ten. About a quarter of those were measured as diffusivities, which we multiplied by our own heat capacities. For 19 oxide and nitride films the median was 0.8 too, but that range was 0.5 to 1.6, and it predicted the changes between one laboratory's films no better than assuming none. In–Zn and In–Ga–Zn oxides read 0.45 to 0.75, and no oxide of Hf or Zr could be checked. Other temperatures are nearly unchecked, and the cold values can be much lower still, as Si₃N₄'s was at 100 K.", "at_300_k_w_per_m_k": 0.672, "along_x_y_and_z_at_300_k_w_per_m_k": [0.6, 0.742, 0.675], "by_temperature_w_per_m_k": {"100 K": 0.337, "150 K": 0.459, "200 K": 0.551, "250 K": 0.62, "300 K": 0.672, "400 K": 0.743, "500 K": 0.786, "600 K": 0.813}}, "dielectric_response": {"method": "Perturbation theory in r²SCAN+rVV10 by our DFT code, on a shifted 2×2×2 mesh, with the ions' part from the harmonic modes at Γ. One soft mode can dominate that part in a cell.", "known_error": "These weren't themselves checked against measurements. In 356 oxide cells both constants were a median 2% above those of a method in VASP, whose static constant erred by about 25% against measured oxides. That one was 1.6 to 1.8 times too high for five of nine films with much La or Zr, and only 0.4 to 0.6 of the four highest measured constants, those of Nb₂O₅, SrTa₂O₆, LaLuO₃ and a bismuth borate.", "electronic_dielectric_constant": 4.18, "static_dielectric_constant": 18.4, "mean_born_charges_e": {"O": -2.47, "Si": 4.2, "Ta": 6.32, "Ti": 4.72}}, "run_times": ["r²SCAN+rVV10 relaxation, perturbation theory with a field and Allen–Feldman sums in our DFT code (101 atoms): 744 s on 16 vCPUs (AMD EPYC)."]}